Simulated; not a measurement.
{"step": "Al(CH3CH(CH2)CH3)Cl2* → AlCl2* + CH3CH(CH2)CH3*", "abbreviations": {"CH3CH(CH2)CH3": "isobutyl, C4H9"}, "face": "RuAl(110)", "about": "Part of a network of reactions for the thermal atomic layer deposition of RuAl on itself. The slab was cut from the crystal at rev-vdW-DF2's lattice (a = 2.993 Å), and is 6.3 Å thick, with its lowest 50% of atoms held and Al and Ru outermost. In rev-vdW-DF2 its surface energy is 42% above that of the lowest face that was tried, (100), at chemical potentials midway between those of the film's equilibria with its two neighbouring solids. In rev-vdW-DF2's tests of this slab with Cl, CO and an adatom, a finer k-mesh than the energies' moved an energy of adsorption by up to 0.007 eV (0.4%), a wider cell (where the site was the same) by 0.01 eV (0.6%), and more held layers by 0.05 eV (2.7%), where the percentages are of those energies' mean size. The clean slab has no moment in rev-vdW-DF2, but r²SCAN+rVV10 has a magnetic state that is 1 meV an atom lower, which isn't used.", "method": "Plane-wave PAW DFT in our DFT code. rev-vdW-DF2 made the structures and vibrations, from starts that learned potentials proposed, and r²SCAN+rVV10, optB88-vdW and RPBE are single points on those structures. optB88-vdW is close kin to rev-vdW-DF2, so their agreement shows little, and RPBE has no dispersion, so it binds large fragments too weakly. A star marks what is adsorbed. Each fragment is alone in its cell on a clean face, where a film that grows is crowded and rough. Energies are electronic, with no zero-point energy unless they say so. The slab is Al32Ru32, with its lowest 32 atoms held, in a cell of 1.01 nm² by 25 Å, with a dipole correction. Its k-mesh is 2×2 shifted for structures and 3×3 for energies, which are extrapolated from a Gaussian smearing of 0.2 eV. Each energy had a search for lower electronic states. rev-vdW-DF2's also tested for a magnet, and the other methods have spin only where it found one. Wavenumbers are with the slab held still, so by the reduced mass the stretch of a bond to one of its atoms is too low, by up to about half where that atom is much the lighter. Reactants and products are each at their lowest found, and apart, from runs that aren't among those timed here. Free molecules and solids were relaxed in rev-vdW-DF2 too, in cells and meshes of their own, and each method has one cutoff for them and the slab. Atoms count as bonded within 1.22 times the sum of their covalent radii plus 0.1 Å, and hollows of different stacking aren't told apart.", "search": "The learned potential PET-MAD began 18 scans and 40 guesses with the bonds half made, and refined the lowest, which it also tried at 24 other places. Another learned potential climbed from 32 copies of the lowest tops. DFT tried 2 of the lowest paths, and a lower one may exist. Moves between sites and conformers are taken to be faster than the step. One calculator jumped between all these structures, which is the likely cause of any warning on its trajectory's energy.", "known_errors": ["Against 15 barriers of small molecules on Ru, Rh, Ir and NiAl, derived from measurements (three are those of functionals that match molecular beams, one of them RPBE), the mean absolute error was 0.41 eV (46% of the mean size) in rev-vdW-DF2, 0.50 (55%) in r²SCAN+rVV10, 0.35 (39%) in optB88-vdW and 0.16 (18%) in RPBE. On average rev-vdW-DF2 put the 7 from the gas 0.56 eV (77%) too low, the 5 splittings on the surface 0.29 eV (31%) too low and the 3 recombinations 0.28 eV (22%) too high. In rev-vdW-DF2, 29 differences between them of over 0.2 eV (0.87 on average) were 58% off, and 86% had the right sign. So rev-vdW-DF2 missed our pass mark (0.2 eV and 25%, with differences under 50% off and 85% right in sign). RPBE met it. Trends between faces are barely tested. No measured case had a halogen, a precursor or a large ligand, or was on Mo or a silicide.", "In all 26 whole reactions that were checked against tabulated enthalpies (of metal halides, carbonyls and RuO₄), all four methods put the way from the gaseous precursor to the film too far uphill, by a mean 1.6 to 1.9 eV a molecule (47% to 57% of the mean size). Their spread doesn't show this error, and how it's shared among the steps is unknown.", "A random 162 steps were searched again on PET-MAD alone, about three times as hard and from another seed. In rev-vdW-DF2 its top was over 0.1 eV lower (about 14% of a typical barrier) in 24, and that much higher in 11. Only 10 of the lower ones were converged saddles that lead to the products, and those were at most 0.5 eV lower.", "As a test of the program alone, VASP made r²SCAN+rVV10 single points on the same structures for 1099 steps of smaller fragments without spin. Its barriers differed from our DFT code's by a mean 0.004 eV (0.6% of their mean size), and by at most 0.03."], "outcome": "The top is a saddle that was converged on DFT's forces, with a negative curvature along its mode. DFT relaxations from its two sides gave the structures before and after it. Those could stop at 0.05 eV/Å, so either may be a shelf and no true minimum.", "top_above_the_reactants_eV": {"rev-vdW-DF2": 0.54, "r²SCAN+rVV10": 0.56, "optB88-vdW": 0.59, "RPBE": 0.45, "range": "0.14 eV, 26% of their mean size (0.05 eV without RPBE)"}, "top_above_the_free_molecule_eV": {"rev-vdW-DF2": -2.03, "r²SCAN+rVV10": -2.34, "optB88-vdW": -1.99, "RPBE": -0.52, "range": "1.82 eV, 106% of their mean size (0.35 eV without RPBE)", "signs": "agree"}, "reaction_energy_eV": {"rev-vdW-DF2": 0.1, "r²SCAN+rVV10": 0.02, "optB88-vdW": 0.28, "RPBE": 0.07, "range": "0.26 eV, 221% of their mean size (0.26 eV without RPBE)", "signs": "too near zero to tell"}, "rates": {"about": "By transition-state theory, at kT/h over the highest in free energy of the top and the two sides, with no tunnelling, diffusion or count of equivalent paths. Where two fragments meet, a constant is per site, and is to be multiplied by both coverages. The adsorbate's atoms vibrate harmonically on a rigid slab, with imaginary modes and those under 50 cm⁻¹ raised to that, which understates the entropy of what is loosely bound.", "°C": [200, 300, 400], "forward": {"rev-vdW-DF2_zero_point_change_to_the_top_eV": -0.01, "rev-vdW-DF2_prefactor_over_the_top_at_300_°C_per_s": "8.6e+12", "log10_rate_constant_per_s": {"rev-vdW-DF2": [7.3, 8.3, 9.0], "r²SCAN+rVV10": [7.1, 8.1, 8.8], "optB88-vdW": [6.8, 7.9, 8.7], "RPBE": [8.2, 9.1, 9.7], "range": [1.4, 1.2, 1.0], "range_without_RPBE": [0.5, 0.4, 0.3]}}, "backward": {"rev-vdW-DF2_zero_point_change_to_the_top_eV": 0.03, "rev-vdW-DF2_prefactor_over_the_top_at_300_°C_per_s": "4.7e+12", "log10_rate_constant_per_s": {"rev-vdW-DF2": [7.6, 8.5, 9.2], "r²SCAN+rVV10": [6.6, 7.6, 8.4], "optB88-vdW": [9.0, 9.7, 10.1], "RPBE": [8.2, 9.0, 9.6], "range": [2.4, 2.1, 1.7], "range_without_RPBE": [2.4, 2.1, 1.7]}}, "from_the_gas": {"about": "Of an ideal gas that is trapped at every collision, and then either leaves or takes this step, on 15 sites a nm².", "collisions_per_site_and_s_at_10_Pa": [6500.0, 5900.0, 5400.0], "log10_chance_per_collision": {"rev-vdW-DF2": [0.0, 0.0, 0.0], "r²SCAN+rVV10": [0.0, 0.0, 0.0], "optB88-vdW": [0.0, 0.0, 0.0], "RPBE": [-0.5, -1.2, -1.8], "range": [0.5, 1.2, 1.8], "range_without_RPBE": [0.0, 0.0, 0.0]}}}, "in_rev-vdW-DF2": {"apart": {"Al(CH3CH(CH2)CH3)Cl2*": "Al to 1 Al and 2 Ru; Cl to 1 Ru (×2)", "AlCl2*": "Al to 2 Al and 2 Ru; Cl to 1 Ru", "CH3CH(CH2)CH3*": "C to 1 Al and 2 Ru; H to 1 Ru (×2); C to 1 Ru"}, "along_the_path": {"before": {"eV_against_the_top_on_the_structures_mesh": -0.18, "parting_Al1–C2_Å": 1.99, "bonded": "Al to 1 Al and 2 Ru; Cl to 1 Al; Cl to 1 Ru"}, "top": {"eV_against_the_top_on_the_structures_mesh": 0.0, "parting_Al1–C2_Å": 2.33, "bonded": "Al to 1 Al and 2 Ru; C to 1 Ru; Cl to 1 Ru"}, "after": {"eV_against_the_top_on_the_structures_mesh": -0.28, "parting_Al1–C2_Å": 2.98, "bonded": "Al to 1 Al and 2 Ru; C to 2 Ru; H to 1 Ru; Cl to 1 Ru"}}, "at_the_top": {"bonds_to_the_slab_Å": {"Al1–Ru(s)": [2.4, 2.74], "Al1–Al(s)": [2.73], "C2–Ru(s)": [2.33], "Cl16–Ru(s)": [2.58]}, "own_bonds_Å": {"Al1–C2": 2.33, "C2–C5": 1.54, "C5–C7": 1.53, "C5–C11": 1.53, "Al1–Cl15": 2.16, "Al1–Cl16": 2.23}, "bader_charge_e": 0.08, "bader_charges_e": {"Al1": 2.06, "C2": -0.45, "C5": 0.07, "C7": 0.0, "C11": 0.02, "Cl15": -0.81, "Cl16": -0.72}, "work_function_eV": {"clean": 4.91, "with_it": 4.87}, "d_band_centre_of_the_bonded_atoms_when_clean_eV": -0.83, "largest_move_of_a_slab_atom_Å": 0.22, "wavenumbers_cm-1": "103i 41 46 58 61 76 107 122 156 165 190 212 242 255 284 354 389 398 468 508 563 800 888 908 942 974 1057 1131 1151 1189 1265 1305 1340 1347 1367 1423 1435 1446 1450 2571 2757 2827 2912 2926 2973 2990 2996 3002", "structure_Å": "Al1 0.00 0.00 2.11; C2 -0.58 -2.25 2.31; H3 -1.10 -1.67 3.12; H4 -1.46 -2.90 2.00; C5 0.44 -3.16 3.02; H6 0.92 -3.83 2.26; C7 1.57 -2.39 3.69; H8 1.19 -1.67 4.43; H9 2.25 -3.08 4.22; H10 2.19 -1.84 2.96; C11 -0.28 -4.07 4.02; H12 -0.76 -3.48 4.81; H13 -1.06 -4.67 3.52; H14 0.43 -4.77 4.49; Cl15 -1.43 0.93 3.43; Cl16 1.90 1.04 2.65; Al(s) -1.16 1.14 -0.09; Ru(s) -0.33 -1.37 0.16; Ru(s) 1.44 1.22 0.12"}}, "notes": ["No barrier was sought between the gas and its adsorbed state."], "run_times": ["a search for a fragment's poses with the learned potential PET-MAD (80 atoms): 1,243 s on 16 vCPUs (Intel Xeon).", "a search for a step's saddles with the learned potential PET-MAD (80 atoms): 1,440 s on 16 vCPUs (AMD EPYC).", "rev-vdW-DF2 search for a saddle and its ends in our DFT code, with the learned potential PET-MAD choosing the steps (80 atoms): 351 s on 16 vCPUs (AMD EPYC).", "rev-vdW-DF2 relaxation of a slab in our DFT code (64 atoms): 22 s on 16 vCPUs (AMD EPYC).", "rev-vdW-DF2 single point on a slab in our DFT code, with a search for lower electronic states, 3 runs (64 to 80 atoms): 15 to 615 s each on 16 vCPUs (AMD EPYC, Intel Xeon).", "r²SCAN+rVV10 single point on a slab in our DFT code, with a search for lower electronic states, 2 runs (64 to 80 atoms): 139 to 202 s each on 16 vCPUs (Intel Xeon).", "optB88-vdW single point on a slab in our DFT code, with a search for lower electronic states, 2 runs (64 to 80 atoms): 29 to 42 s each on 16 vCPUs (AMD EPYC).", "RPBE single point on a slab in our DFT code, with a search for lower electronic states, 2 runs (64 to 80 atoms): 24 to 49 s each on 16 vCPUs (AMD EPYC, Intel Xeon).", "searches for saddles and their ends with a learned potential, and not DFT (80 atoms): 22 s on one shared H100.", "rev-vdW-DF2 force constants of an adsorbate by finite differences in our DFT code, 3 runs (80 atoms): 325 to 600 s each on 16 vCPUs (AMD EPYC, Intel Xeon)."]}